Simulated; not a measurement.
{"formula": "KHSO5·H2O", "space_group": "C2/c", "property": "refractive index and optical absorption", "method": {"name": "r²SCAN+rVV10 by independent particles, moved to HSE06's gap, without excitons, local fields, phonons or spin–orbit coupling", "program": "dft", "known_error": "In our tests on 54 crystals with direct gaps over 1.2 eV, it missed the refractive index measured below the gap by 3% on average, while Abbe numbers were about a quarter too high, and absorption near the edge was often only half the measured."}, "notes": ["Local fields would lower the index and the absorption most for light polarised perpendicular to its layers. In our tests on four layered semiconductors, that index less the one within the layers was 0.2 to 0.6 too high, so a large birefringence may be half the real one, and a small one many times too small or of the wrong sign.", "The onsets share the error of HSE06's gap. In our tests on 19 crystals other than halides to which it gave over 6 eV, HSE06 missed the measured gap, mostly an edge of absorption, by 0.65 eV on average, and was usually too narrow.", "Coordinates of k are in the reciprocal axes of the conventional cell.", "The remaining notes are on the crystal's structure and ground state.", "The gap in r²SCAN+rVV10 is typically 20 to 30% too narrow, by our tests."], "structure": {"cell": {"a": 18.001, "b": 7.646, "c": 7.313, "beta": 90.66}, "sites": [["K", "8f", 0.1802, 0.1194, 0.3776], ["H", "8f", 0.0382, 0.1806, 0.0525], ["H", "8f", 0.047, 0.3782, 0.3762], ["H", "8f", 0.0488, 0.3126, 0.5741], ["S", "8f", 0.1516, 0.3595, 0.8568], ["O", "8f", 0.0409, 0.2718, 0.4486], ["O", "8f", 0.0787, 0.4119, 0.7873], ["O", "8f", 0.0888, 0.1235, 0.0424], ["O", "8f", 0.1369, 0.275, 0.0597], ["O", "8f", 0.1856, 0.2237, 0.7477], ["O", "8f", 0.2002, 0.4983, 0.41]], "relaxed_in": "r²SCAN+rVV10", "starting_structure": "a calculated one from the Materials Project"}, "values": {"refractive_index_at_long_wavelengths": 1.52, "electronic_permittivity": 2.31, "refractive_index_at_589_nm": 1.53, "refractive_index_at_589_nm_by_polarisation": {"along c": 1.49, "along a": 1.54, "along b": 1.56}, "birefringence_at_long_wavelengths": 0.061, "birefringence_at_589_nm": 0.063, "abbe_number": 84, "onset_of_direct_absorption_at_1_per_μm_eV": 7.27, "onset_above_band_gap_eV": 0.12, "onset_of_direct_absorption_at_10_per_μm_eV": 8.22, "direct_absorption_at_589_nm_per_μm": 0, "efficiency_of_an_ideal_solar_cell_0.5_μm_thick_by_direct_absorption_percent": 0.0}, "ground_state": {"method": "r²SCAN+rVV10", "program": "dft", "energy_above_hull_meV_per_atom": 96, "magnetic_order": "none"}, "notes_on_the_results": {"notes": ["Every transition is moved up by 1.70 eV, which makes the least direct gap 7.16 eV, as in HSE06. That is also its band gap, to within 0.02 eV.", "The transition across r²SCAN+rVV10's least direct gap, at the zone-boundary point k = (1, 0, 0), is weak: its Kane energy 2|p|²/m is 0.03 eV, as a mean over polarisations. The first transition at that point whose mean Kane energy is 1 eV or more lies 2.73 eV higher.", "Some polarisation reaches 1 per μm at 7.21 eV, and at 7.39 eV all of them do, a spread of 0.18 eV. The first polarisation lies along b and the last at 33° from c, 90° apart.", "Up to 14 eV, the mean ε₂, smoothed by 0.1 eV, has peaks of 0.73 at 8.6 eV, 1.5 at 10.5 eV and 3.4 at 12.1 eV."]}, "run_times": {"this_property": ["HSE06 single point with band energies (44 atoms, 15 k-points, bands at 5 k-points): 32 s on 16 vCPUs (AMD EPYC).", "r²SCAN+rVV10 single point with independent-particle optics (44 atoms, 36 k-points, 224 bands, k·p interpolation between the k-points): 36 s on 16 vCPUs (AMD EPYC).", "r²SCAN+rVV10 single point with independent-particle optics (44 atoms, 36 k-points, 1 k-point for the optics, 76 empty bands): 23 s on 16 vCPUs (AMD EPYC).", "Together these used 24 vCPU-minutes."]}}